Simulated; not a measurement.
{"solid": "Zr3Al2", "about": "A crystal that was calculated as a possible film or rival in conductors' atomic layer deposition. It may be unstable, or no solid at these temperatures. It was relaxed from a database's structure, with no shaking. No other forms were searched, so this needn't be the lowest or the usual one.", "method": "Plane-wave PAW DFT, with no Hubbard U or spin–orbit coupling. rev-vdW-DF2 made the structures, and the other functionals are single points on those. Each energy had a search for lower electronic states, and is extrapolated to no smearing. optB88-vdW is close kin to rev-vdW-DF2, so their agreement shows little, and RPBE has no dispersion, which leaves layered and molecular crystals strained or unbound. Every functional's thermal terms come from rev-vdW-DF2's harmonic phonons (by phonopy), at a fixed volume, with no electronic, magnetic or configurational entropy. Melting, sublimation and other changes of phase are ignored.", "lab_check": "Against 26 measured enthalpies of formation of silicides and aluminides, the mean absolute error was 0.032 eV an atom (5.9% of the mean size) in rev-vdW-DF2, 0.046 (8.6%) in r²SCAN+rVV10, 0.049 (9.1%) in optB88-vdW and 0.026 (4.8%) in RPBE. In rev-vdW-DF2, 226 differences between them of over 0.1 eV an atom (0.29 on average) were 15% off, and 100% had the right sign. So rev-vdW-DF2 met our pass mark (0.07 eV an atom and 15%, with differences under 50% off and 85% right in sign). Other solids weren't checked.", "formation_in_eV_an_atom": {"from": "solid Zr and solid Al", "static_energy": {"rev-vdW-DF2": -0.4, "r²SCAN+rVV10": -0.453, "optB88-vdW": -0.401, "RPBE": -0.403}, "agreement_on_that": "The methods agree on the sign, and range over 0.05 eV an atom, or 13% of their mean.", "enthalpy_at_298_K": {"rev-vdW-DF2": -0.398, "r²SCAN+rVV10": -0.45, "optB88-vdW": -0.399, "RPBE": -0.401}, "free_energy_at_200_°C": {"rev-vdW-DF2": -0.384, "r²SCAN+rVV10": -0.437, "optB88-vdW": -0.385, "RPBE": -0.387}, "free_energy_at_300_°C": {"rev-vdW-DF2": -0.381, "r²SCAN+rVV10": -0.434, "optB88-vdW": -0.382, "RPBE": -0.384}, "free_energy_at_400_°C": {"rev-vdW-DF2": -0.378, "r²SCAN+rVV10": -0.431, "optB88-vdW": -0.379, "RPBE": -0.381}}, "in_rev-vdW-DF2": {"space_group": "P4_2/mnm (136)", "volume_in_Å³_an_atom": 20.26, "shortest_distances_in_Å": {"Al–Al": 2.615, "Al–Zr": 2.78, "Zr–Zr": 3.257}, "structure": {"cell": {"a_Å": 7.635, "b_Å": 7.635, "c_Å": 6.949, "alpha": 90.0, "beta": 90.0, "gamma": 90.0}, "fractional_positions": "Zr 0.0000 0.5000 0.7500; Zr 0.0000 0.5000 0.2500; Zr 0.5000 0.0000 0.7500; Zr 0.5000 0.0000 0.2500; Zr 0.1573 0.1573 0.0000; Zr 0.6573 0.3427 0.5000; Zr 0.3427 0.6573 0.5000; Zr 0.8427 0.8427 0.0000; Zr 0.6991 0.3009 0.0000; Zr 0.8009 0.8009 0.5000; Zr 0.1991 0.1991 0.5000; Zr 0.3009 0.6991 0.0000; Al 0.3789 0.3789 0.7863; Al 0.8789 0.1211 0.2863; Al 0.1211 0.8789 0.2863; Al 0.6211 0.6211 0.7863; Al 0.1211 0.8789 0.7137; Al 0.8789 0.1211 0.7137; Al 0.3789 0.3789 0.2137; Al 0.6211 0.6211 0.2137"}, "phonons": {"atoms_in_the_supercell": 40, "highest_in_cm⁻¹_with_no_LO–TO_splitting": 385, "zero_point_energy_in_eV_an_atom": 0.035, "entropy_at_298_K_in_J/K_a_mole_of_formula_units": 160.0}}, "moments_in_μB": {"r²SCAN+rVV10": {"largest_on_an_atom": 0.12, "net_a_formula_unit": 0.22}}, "doubts": ["Only collinear magnetic orders that fit this cell were searched."], "run_times": ["rev-vdW-DF2 relaxation of a crystal (20 atoms): 16 s on 16 vCPUs (AMD EPYC).", "rev-vdW-DF2 single point, with a search for lower electronic states (20 atoms): 76 s on 16 vCPUs (Intel Xeon).", "r²SCAN+rVV10 single point, with a search for lower electronic states (20 atoms): 590 s on 16 vCPUs (Intel Xeon).", "optB88-vdW single point, with a search for lower electronic states (20 atoms): 31 s on 16 vCPUs (AMD EPYC).", "RPBE single point, with a search for lower electronic states (20 atoms): 28 s on 16 vCPUs (AMD EPYC).", "rev-vdW-DF2 forces for phonopy's finite displacements, in the DFT code (40 atoms): 102 s on 16 vCPUs (AMD EPYC)."]}